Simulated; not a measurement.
{"formula": "La2MgMoO6", "space_group": "P-1", "property": "effective masses", "method": {"name": "r²SCAN+U without spin–orbit coupling or phonons, as the bare bands' conductivity masses, averaged over each edge's carriers at 300 K", "program": "The DFT code and BoltzTraP2 26.3.1"}, "notes": ["A carrier's mass is the harmonic mean over directions.", "The distance to the next band is the least at one k-point, among the states within 0.1 eV of the edge.", "The moments are held in their order, which a real crystal may have lost at 300 K. Another order, even of nearly the same energy, can halve or double a heavy mass.", "Values are capped at 50 mₑ. A heavier mass is only rough, and the interpolation's noise can make it far too light.", "These masses can depend strongly on the U, and with the same U two codes differed by a quarter in one of our tests. Real carriers in such a crystal may hop as small polarons, which are left out.", "The remaining notes are on the crystal's structure and ground state.", "The gap in r²SCAN+U may be too narrow, but a U on Mo or W can also open a gap in a crystal that is really a metal.", "r²SCAN+U can choose the wrong magnetic order, or give one to a crystal that really has none."], "caution": "Some of these results are doubtful; see the notes after them.", "values": {"electron_mass_mₑ": 3.1, "electron_masses_by_direction_mₑ": {"at 2° from c": 1.7, "along b": 2.8, "normal to the bc plane": "over 50"}, "electron_density_of_states_mass_mₑ": 4.0, "effective_density_of_conduction_states_at_300_K_per_cm3": 2e+20, "distance_to_the_next_conduction_band_of_its_spin_eV": 0.93, "hole_mass_mₑ": 15, "hole_masses_by_direction_mₑ": {"at 17° from b": 9.7, "at 12° from the normal to the bc plane": 15, "at 14° from c": 30}, "hole_density_of_states_mass_mₑ": 14, "effective_density_of_valence_states_at_300_K_per_cm3": 1.3e+21, "distance_to_the_next_valence_band_of_its_spin_eV": 0.0}, "structure": {"cell": {"a": 5.607, "b": 5.604, "c": 5.598, "alpha": 90.17, "beta": 118.8, "gamma": 119.79}, "sites": [["La", "2i", 0.4898, 0.7377, 0.2357], ["Mg", "1a", 0, 0, 0], ["Mo", "1g", 0, 0.5, 0.5], ["O", "2i", 0.0138, 0.6993, 0.8088], ["O", "2i", 0.0888, 0.8392, 0.3488], ["O", "2i", 0.4966, 0.3063, 0.1987]], "relaxed_in": "r²SCAN+U (U = 2.7 eV on Mo)", "starting_structure": "a calculated one from the Alexandria database"}, "ground_state": {"method": "r²SCAN+U", "program": "dft", "energy_above_hull_meV_per_atom": 0, "magnetic_order": "antiferromagnetic"}, "notes_on_the_results": {"notes": ["Electrons: 1.70 mₑ at 2° from c, 2.80 along b and 120 normal to the bc plane, with a harmonic mean of 3.14. Their density-of-states mass, with all bands and valleys, is 3.97 mₑ. At the edge's own wavevector, the next band of its spin lies 0.96 eV higher. Among the states within 0.1 eV of the edge, that vertical distance falls to about 0.93 eV.", "The magnetic cell is twice as large as the crystal's primitive cell. That folds the bands, so the next band can be the same one, brought from another wavevector.", "The remaining notes are on the crystal's structure and ground state.", "Learned potentials relaxed some other structures of this formula and put them higher, and DFT didn't calculate them, so one may still be lower."], "on_the_method": {"known_error": "We have no test on magnets or on bands as narrow as its electrons' and holes', whose masses depend strongly on the functional and the U, and whose real carriers often hop as small polarons."}}, "run_times": {"this_property": ["r²SCAN+U single point with band energies, 5 runs (20 atoms, 196 k-points, spin-polarised): from 26 s (bands at 110 k-points) to 63 s (bands at 320 k-points) on 16 vCPUs (AMD EPYC), summing to 3.8 min.", "BoltzTraP2, band interpolation and Boltzmann transport (20 atoms, 6 bands, 627 irreducible k-points): 9 s on 4 vCPUs (Intel Xeon).", "Together these used 62 vCPU-minutes."]}}